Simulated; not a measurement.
{"formula": "Cr2VMoO6", "space_group": "R3", "property": "band gap", "method": {"name": "HSE06, without phonons or spin–orbit coupling", "program": "our DFT code", "known_error": "In our tests on 44 magnetic insulators of 3d metals, HSE06 missed the measured gap, mostly an edge of absorption, by 0.7 eV on average, and was usually too wide."}, "notes": ["The least direct gap is taken within one spin.", "HSE06's band edges were sought on its k-mesh, at points where the ground state's bands lie at or near their edges, and where its own levels pointed to a narrower gap. So a place that symmetry doesn't fix is usually taken from those bands, and is only rough.", "An atomic sphere holds only a third to three quarters of a 4d or 5d ion's spin.", "Coordinates of k are in the reciprocal axes of the conventional cell.", "The remaining notes are on the crystal's structure and ground state.", "In r²SCAN+U, our DFT code puts Mo₂O₃, of which our lists have no measured sample, 0.2 eV per Mo below a mixture of Mo and MoO₂, with the metal at its fitted energy. VASP, whose U acts on other orbitals, puts it 0.1 eV above. So the energy of a reaction in which trivalent Mo changes its valence is unsure by a few tenths of an eV per Mo, which can bear on the energy above the hull.", "The gap in r²SCAN+U may be too narrow, but a U on Mo or W can also open a gap in a crystal that is really a metal.", "r²SCAN+U can choose the wrong magnetic order, or give one to a crystal that really has none."], "caution": "Some of these results are doubtful; see the notes after them.", "values": {"band_gap_eV": 2.29, "gap_type": "indirect", "valence_top_at": "near k = (0, 0.25, 1.25)", "conduction_bottom_at": "near k = (0.33, 0.04, 0.1)", "least_direct_gap_eV": 2.36, "least_direct_gap_at": "near k = (0.22, 0.18, 0.14)", "sizes_of_the_largest_moments_within_atomic_spheres_μB": {"Cr": 2.39, "Mo": 1.63, "V": 1.57}}, "structure": {"cell": {"a": 5.077, "c": 13.95}, "sites": [["Cr", "3a", 0, 0, 0], ["Cr", "3a", 0, 0, 0.4994], ["V", "3a", 0, 0, 0.697], ["Mo", "3a", 0, 0, 0.1957], ["O", "9b", 0.0118, 0.3196, 0.0939], ["O", "9b", 0.0214, 0.7128, 0.598]], "relaxed_in": "r²SCAN+U (U = 1 eV on Cr, 1 eV on V and 2.7 eV on Mo)", "starting_structure": "a calculated one from the Alexandria database"}, "ground_state": {"method": "r²SCAN+U", "program": "our DFT code", "energy_above_hull_meV_per_atom": 22, "band_gap_eV": 1.38, "magnetic_order": "ferrimagnetic"}, "notes_on_the_results": {"notes": ["Both edges belong to the minority spin.", "HSE06 can hold up moments and open a false gap in a compound of a 4d or 5d metal that is really a metal, as many ruthenates and molybdates are."]}, "run_times": {"this_property": ["Our DFT code, HSE06 single point with band energies (10 atoms, 4×4×4 k-mesh, bands at 3 k-points, spin-polarised): 30 s on 16 vCPUs (AMD EPYC)."]}}